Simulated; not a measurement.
{"series": "Loss of iPr-amd from MCl2(iPr-amd) as a radical, in the gas", "what_changes": "the central atom, M", "about": "These values are gathered from the members' own records, and the series may have further members that aren't given here. A pair of members is compared in the methods that have both. The methods disagree on it if two put it in opposite orders, each by more than any stated margin, and it's otherwise too close to tell if one is within that margin. Signs are counted likewise. A percentage is null where the mean size is within the margin. Agreement between methods doesn't show that they're right.", "quantities": [{"quantity": "the reaction's enthalpy at 298 K, in kJ/mol", "methods_and_checks": ["Single points, in Gaussian bases, on PBE0-D3(BJ) structures, with shared vibrational and spin–orbit terms. CCSD(T) is in a triple-zeta basis, with MP2's correction to quadruple zeta. A member may never have been made. The check that follows covers only the members that are marked as within it. On 36 measured main-group bond enthalpies (nearly all to H, halogens or alkyls, and none of them to Ga or In), ωB97M-V is off by a mean of 10 kJ/mol (3.1%), and passes the marks that were set beforehand."], "members": [{"member": "BCl2(iPr-amd)", "ωB97M-V": 534.5, "PBE0-D3(BJ)": 515.7, "r²SCAN-D4": 484.7, "ωB97M(2)": 532.6, "CCSD(T)": 522.1}, {"member": "AlCl2(iPr-amd)", "ωB97M-V": 535.0, "PBE0-D3(BJ)": 512.6, "r²SCAN-D4": 501.8, "ωB97M(2)": 532.1, "CCSD(T)": 529.8}, {"member": "GaCl2(iPr-amd)", "ωB97M-V": 412.8, "PBE0-D3(BJ)": 402.2, "r²SCAN-D4": 391.3, "ωB97M(2)": 426.7, "CCSD(T)": 427.7}, {"member": "InCl2(iPr-amd)", "ωB97M-V": 357.0, "PBE0-D3(BJ)": 339.8, "r²SCAN-D4": 329.6, "ωB97M(2)": 367.6, "CCSD(T)": 362.1}], "agreement": {"margin": 4.0, "all methods": {"on_each_member's_sign": {"agree": 4, "disagree": 0}, "on_each_pair's_order": {"agree": 5, "disagree": 0, "too_close_to_tell": 1}}, "PBE0-D3(BJ) against ωB97M-V": {"on_each_member's_sign": {"agree": 4, "disagree": 0}, "on_each_pair's_order": {"agree": 5, "disagree": 0, "too_close_to_tell": 1}, "mean_difference": -17.2, "mean_absolute_difference_as_percent_of_the_mean_size": 3.8, "mean_absolute_difference_in_changes_between_members_as_percent_of_their_mean_size": 5.6}, "r²SCAN-D4 against ωB97M-V": {"on_each_member's_sign": {"agree": 4, "disagree": 0}, "on_each_pair's_order": {"agree": 5, "disagree": 0, "too_close_to_tell": 1}, "mean_difference": -33.0, "mean_absolute_difference_as_percent_of_the_mean_size": 7.2, "mean_absolute_difference_in_changes_between_members_as_percent_of_their_mean_size": 13.8}, "ωB97M(2) against ωB97M-V": {"on_each_member's_sign": {"agree": 4, "disagree": 0}, "on_each_pair's_order": {"agree": 5, "disagree": 0, "too_close_to_tell": 1}, "mean_difference": 4.93, "mean_absolute_difference_as_percent_of_the_mean_size": 1.6, "mean_absolute_difference_in_changes_between_members_as_percent_of_their_mean_size": 9.6}, "CCSD(T) against ωB97M-V": {"on_each_member's_sign": {"agree": 4, "disagree": 0}, "on_each_pair's_order": {"agree": 5, "disagree": 0, "too_close_to_tell": 1}, "mean_difference": 0.6, "mean_absolute_difference_as_percent_of_the_mean_size": 2.0, "mean_absolute_difference_in_changes_between_members_as_percent_of_their_mean_size": 14.1}}}]}